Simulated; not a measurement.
{"formula": "MgHfMoO6", "space_group": "P4_2nm", "property": "point defect", "of": {"defect": "O vacancy", "site": ["O", "4c", 0.2119, 0.2119, 0.1702]}, "method": {"name": "r²SCAN supercell at one k-point, searched from several starting structures in PBEsol, corrected for its size, and set against HSE06's band edges", "program": "VASP 6.6.1, with our DFT code for the band edges and the permittivity, and pydefect 0.10.1 for the correction", "known_error": "Seven anion vacancies' levels were 0.6 eV from measured ones on average; formation energies were 0.5 eV off for Schottky and Frenkel pairs, nearly all in halides, and a like calculation of neutral oxygen vacancies was 0.8 eV off."}, "notes": ["In such a compound of Mo, HSE06's gap may be too wide as well as too narrow, and the levels' depths err with it. The edges' error also passes into the formation energies of charged states, and of those with a shallow or localised carrier.", "The remaining notes are on the crystal's structure and ground state.", "The gap in r²SCAN is typically 20 to 30% too narrow, by our tests."], "caution": "Some of these results are doubtful; see the notes after them.", "values": {"host_band_gap_eV": 3.08, "stable_charges": [2, 1, 0], "further_charges_may_be_stable": true, "transition_levels": [{"charges": "+2/+1", "above_valence_band_eV": 2.2, "below_conduction_band_eV": 0.88, "kind": "electron localised at the defect"}, {"charges": "+1/0", "above_valence_band_eV": null, "below_conduction_band_eV": null}], "formation_energy_with_fermi_level_at_valence_band_top_eV": {"+2": -3.56, "+1": -1.36, "0": null}, "formation_energy_with_fermi_level_in_mid_gap_eV": -0.48, "growth_for_these_energies": {"favours_the_defect": "most", "chemical_potentials_from_elements_at_0_K_eV": {"O": -2.43}, "in_equilibrium_with": ["the phases into which the crystal would decompose, in its place", "solid MgMoO₄ from the Materials Project", "solid MgO from the Materials Project", "solid Mg₂Mo₃O₈ from our own calculations"]}, "opposite_growth": {"chemical_potentials_from_elements_at_0_K_eV": {"O": -1.1}, "in_equilibrium_with": ["the phases into which the crystal would decompose, in its place", "O₂ gas at 1000 K and 1 bar"], "adds_to_formation_energy_eV": 1.33}, "unpaired_electrons": {"+2": 0, "+1": 1}, "capture_of_a_carrier": {"charge_before": 1, "captures": "hole", "zero_phonon_line_eV": 2.2, "relaxation_energy_eV": 0.88, "mean_phonon_energy_meV": 80, "huang_rhys_factor": 11.1, "classical_barrier_to_nonradiative_capture_eV": 0.49, "emission_peak_if_radiative_eV": 1.31, "emission_width_at_300_K_eV": 0.65}}, "structure": {"cell": {"a": 4.736, "c": 9.207}, "sites": [["Mg", "2a", 0, 0, 0], ["Hf", "2a", 0, 0, 0.3319], ["Mo", "2a", 0, 0, 0.6672], ["O", "4c", 0.1904, 0.1904, 0.5139], ["O", "4c", 0.1921, 0.1921, 0.8217], ["O", "4c", 0.2119, 0.2119, 0.1702]], "relaxed_in": "r²SCAN", "starting_structure": "a calculated one from the Alexandria database"}, "ground_state": {"method": "r²SCAN", "program": "our DFT code", "energy_above_hull_meV_per_atom": 98, "magnetic_order": "none"}, "notes_on_the_results": {"notes": ["Charges from +2 to 0 were calculated, in a supercell of 72 atoms whose images lie 9.5 Å apart. There, at one mean-value k-point, away from Γ, VASP relaxed seven defect structures with PBEsol, and then, with r²SCAN, the best at each charge that the defect held. A relaxation stops, often at its first step in the second functional, once it is predicted to gain under 4 meV more in the first or 8 meV in the second, and that gain is counted. One that runs out of steps may have up to 50 meV left. The size correction (after Kumagai and Oba) uses a static permittivity taken as 35 to 47 by axis. In our DFT code's perturbation theory with r²SCAN a polar vibration is too near zero in frequency to fix the permittivity, and that vibration is taken as real and very soft. Of three sites it is on the one that is lowest at a charge of +2, by 0.19 and 0.27 eV in PBEsol. Its other charges were started only there, and on another site its levels may differ.", "Aligned by the mean electrostatic potential, HSE06's valence-band top lies 0.69 eV below r²SCAN's, and its conduction-band bottom 0.25 eV above r²SCAN's, whose gap is 2.14 eV with the supercell's settings. These values leave out spin–orbit coupling, which hardly changes the ground state's gap. Unless it is said below, a deep level stays put while those edges move, so its depth changes by that edge's shift.", "At the level (+2/+1) the electron is localised on a single Mo (one with 5 O neighbours). Its energy is taken from the orbital that it fills, in the distorted cell with that orbital empty, since r²SCAN would spread it out, and moves with the conduction-band bottom from r²SCAN to HSE06. The level (+1/0) isn't given: a further electron may well be held like the one before it, but this method can't show how deeply. It isn't known whether the defect can turn negative.", "At a charge of +2, its nearest Mo (at first 1.93 Å away) moves about 0.35 Å outwards, its nearest Hf (at first 2.06 Å away) moves about 0.35 Å outwards, and its nearest Mg (at first 2.11 Å away) moves about 0.2 Å outwards. At a charge of +1 the defect has the localised electron. 70% of its orbital is on one Mo. The Mo's 5 bonds to O, of 1.76 to 1.88 Å, change by between −0.01 and +0.07 Å.", "These energies put the crystal 98 meV per atom above its competing phases of other formulas, so it is taken as level with them, which narrows the chemical potentials' range or fixes them.", "At a charge of +1 the defect can capture a hole from the valence-band top, which frees 2.20 eV. The atoms then move, by 1.8 amu^½ Å in mass-weighted distance, and give 0.88 eV to phonons, so the emission peaks at 1.31 eV. Of that relaxation, 0.35 eV is the correction for the cell's size, mostly for the ions' polarisation beyond it. The motion and its forces are only those within the cell. By the forces that set off that motion, the phonons' mean energy is 80 meV, and so the Huang–Rhys factor is 11. That makes the band 0.63 eV wide at half its height in the cold, and 0.65 eV at 300 K. The two states' parabolas cross 0.49 eV up, which is the classical barrier to capture without light. Any error in HSE06's gap passes into these energies. Stiff modes rule the phonons' mean energy, so the Huang–Rhys factor is a lower bound. In our tests in GaN, this method's emission peaks were 0.15 to 0.9 eV too low.", "Whether the perfect crystal traps an electron as deeply isn't known.", "These numbers aren't settled, and are only for information. With the Fermi level at the valence-band top, the formation energy came out at 1.70 eV or less at a charge of 0. A bound isn't a run's energy, but that of the next charge with a weakly bound carrier added.", "O₂ is taken as no richer than at 1000 K and 1 bar, and all else is at 0 K. With the Fermi level less than 1.78 eV above the valence-band top its energy is below zero, so it would form until it had pushed the Fermi level back. No growth is in equilibrium with so unstable a crystal. Its own atoms' chemical potentials are on average 0.10 eV higher than those that are used, and one element's may be many times that, which would shift the formation energies, but not the levels."]}, "run_times": {"this_property": ["Our DFT code, r²SCAN single point (18 atoms, 75 k-points): 22 s on 4 vCPUs (Intel Xeon).", "Our DFT code, HSE06 single point with band energies (18 atoms, 75 k-points, bands at 2 k-points): 39 s on 16 vCPUs (AMD EPYC).", "Our DFT code, r²SCAN single point with band energies (18 atoms, 108 k-points, bands at 4 k-points): 36 s on 4 vCPUs (Intel Xeon).", "Our DFT code, r²SCAN DFPT Γ-point phonons, permittivity and Born charges with their ground state (18 atoms, 64 k-points, further k-points of its own for the field's response): 77 s on 16 vCPUs (Intel Xeon).", "Our DFT code, r²SCAN DFPT Γ-point phonons with their ground state (18 atoms, 294 k-points): 3.0 min on 16 vCPUs (AMD EPYC).", "pydefect, finite-size charge corrections, 9 runs: 1 to 3 s each on 4 vCPUs, summing to 20 s.", "Its runs, timed or not, include those on the perfect crystal, and any on an element, but not those behind its hull of competing phases."]}}